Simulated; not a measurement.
{"formula": "Li2CaTa2O7", "space_group": "Cmcm", "property": "dielectric response", "method": {"name": "r²SCAN perturbation theory, at 0 K", "program": "dft"}, "notes": ["The indices and the reflectance, at normal incidence, hold well below the gap and above the vibrations, and the polarisability is by Clausius and Mossotti's relation. A single permittivity is a mean over directions, and the single index and the reflectance follow from the mean electronic permittivity. The principal indices are listed lowest first, and the birefringence is their spread.", "Tensors have x along a and y in the plane of a and b, and a Born tensor is that of the atom at its site's listed position, with a row for each direction of the field. An element's sites are numbered in the structure's order.", "The listed frequencies are harmonic, at Γ and transverse, with each degenerate set given once, and a negative one is imaginary. Stability away from Γ wasn't calculated.", "The values leave out spin–orbit coupling.", "The remaining notes are on the crystal's structure and ground state.", "A real form can lie above another if it is made at high pressure or temperature. DFT can also misrank two forms, as r²SCAN puts rutile above anatase, and hcp Co above bcc.", "In a wide-gap oxide of Ti, V, Nb, Ta, Mo or W, the gap in r²SCAN is typically 0 to 15% below the measured edge of absorption, by our tests."], "caution": "Some of these results are doubtful; see the notes after them.", "values": {"static_permittivity": null, "electronic_permittivity": 4.19, "ionic_permittivity": null, "refractive_index": 2.05, "principal_refractive_indices": [1.998, 2.07, 2.072], "birefringence": 0.074, "reflectance_below_the_gap": 0.118, "electronic_polarisability_Å3_per_formula_unit": 16.9, "static_permittivity_tensor": null, "electronic_permittivity_tensor": [[3.99, 0, 0], [0, 4.29, 0], [0, 0, 4.29]], "born_charges_e": [{"site": "Li", "mean": 1.12, "tensor": [[1.38, 0, 0], [0, 0.99, 0.09], [0, -0.03, 1.0]]}, {"site": "Ca", "mean": 2.35, "tensor": [[2.04, 0, 0], [0, 2.58, 0], [0, 0, 2.44]]}, {"site": "Ta", "mean": 7.07, "tensor": [[6.25, -0.22, 0], [0.74, 7.47, 0], [0, 0, 7.47]]}, {"site": "O1", "mean": -2.75, "tensor": [[-4.21, 0, 0], [0, -2.14, 0], [0, 0, -1.89]]}, {"site": "O2", "mean": -2.92, "tensor": [[-1.43, 0, 0], [0, -3.58, 2.02], [0, 2.34, -3.76]]}, {"site": "O3", "mean": -2.85, "tensor": [[-1.46, 0, 0], [0, -3.57, -1.8], [0, -1.71, -3.51]]}, {"site": "O4", "mean": -2.22, "tensor": [[-3.66, 0.29, 0], [0.42, -1.53, 0], [0, 0, -1.48]]}], "infrared_active_frequencies_cm-1": [-99, 101, 137, 143, 158, 180, 194, 203, 219, 222, 240, 248, 259, 261, 311, 363, 410, 430, 457, 469, 512, 580, 581, 616, 649, 723, 808, 927], "permittivity_that_each_adds": null, "other_optical_frequencies_cm-1": [-39, 71, 74, 81, 114, 139, 145, 147, 167, 178, 179, 191, 205, 225, 248, 258, 261, 297, 305, 325, 334, 337, 356, 375, 385, 391, 392, 413, 433, 437, 457, 458, 474, 498, 523, 567, 599, 646, 715, 808, 929], "highest_polar_longitudinal_frequency_cm-1": 932}, "structure": {"cell": {"a": 18.077, "b": 5.511, "c": 5.529}, "sites": [["Li", "8e", 0.237, 0, 0], ["Ca", "4c", 0, 0.2499, 0.25], ["Ta", "8g", 0.1127, 0.7461, 0.25], ["O", "4c", 0, 0.8312, 0.25], ["O", "8e", 0.1198, 0, 0], ["O", "8e", 0.4158, 0, 0], ["O", "8g", 0.2147, 0.6961, 0.25]], "relaxed_in": "r²SCAN", "starting_structure": "a calculated one from the Materials Project"}, "ground_state": {"method": "r²SCAN", "program": "dft", "energy_above_hull_meV_per_atom": 6, "magnetic_order": "none"}, "notes_on_the_results": {"notes": ["The static permittivity is too unsure to count as a result. A vibration at Γ is imaginary, at 99i cm⁻¹, so in r²SCAN the crystal would distort, unless zero-point motion or heat holds it. The ions' response holds only at a minimum. Moving the atoms along the vibration at 99i cm⁻¹ would lower the space group to Cmc2_1. From the electrons and the real vibrations alone, the static permittivity would be 17.0 along a, 43.9 along b and 58.2 along c, with a mean of 39.7. That leaves out a polar vibration that came out imaginary or at zero, so a real crystal's value may be far higher for a field along that vibration's dipole.", "The lowest optical vibration's kinetic energy is 74% O and 25% Ca, and the highest one's 99% O.", "By site, the lowest vibration's kinetic energy is 47% O2, 25% Ca, 16% O3 and 10% O1.", "The structure's symmetry forbids piezoelectricity.", "The remaining notes are on the crystal's structure and ground state.", "The crystal lies 6 meV per atom above another structure of this formula, one from the Materials Project in space group Pnma."], "on_the_method": {"known_error": "In our tests against measurements, in r²SCAN, electronic permittivities under 5, in transition metals' compounds, were typically 10% off (4 crystals)."}}, "run_times": {"this_property": ["r²SCAN DFPT Γ-point phonons, permittivity and Born charges with their ground state (24 atoms, 36 k-points, further k-points of its own for the field's response): 43 s on 16 vCPUs (AMD EPYC)."]}}